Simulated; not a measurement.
{"formula": "CuAu2Te4", "space_group": "C2/m", "property": "orbital make-up of the electronic states", "method": {"name": "r²SCAN, with Löwdin's projections of the states", "program": "our DFT code", "known_error": "In our tests on 61 crystals, our DFT code and VASP agreed within 0.05 eV on a centre and 1 point on a share nine times in ten, but another choice of orbitals often changes a share by 10 to 60% of itself, and typically moves a centre by 0.1 eV, or by 0.3 for an early metal's d and 0.7 for a metal's p."}, "notes": ["Our DFT code projects the states on free atoms' orbitals, made orthogonal by Löwdin's method, and our own script averages over energy, so counts and shares are approximate.", "A shell's centre is the mean energy of the middle 80% of its filled states, over all its element's atoms, and its marks are the means around their 10% and 90% points. Its count includes its share of the bonds, so a formally empty shell has one too.", "Energies are from the Fermi level, and states are counted down to −12 eV, or −17 for Te 5s and Te 5p. A shell may have gaps between its marks, so its centre is a mean and needn't be a level. Weight in a distant band can pull a mark far out, and the centre too.", "Densities of states are of both spins, and are converged to about 5%, except beside narrow peaks and in dips. Those at the Fermi level are averaged over about 0.1 eV, so beside a steep edge they take in its tail.", "The rest of the states lies in shells that aren't named, such as most elements' outer s, or in no orbital, as between the atoms. Most metals' empty p shells aren't projected on, so their neighbours' counts and shares take in part of that weight.", "These states are calculated without spin–orbit coupling, which would split Au 5d and Te 5p."], "structure": {"cell": {"a": 13.038, "b": 4.268, "c": 7.445, "beta": 124.4}, "sites": [["Cu", "2a", 0, 0, 0], ["Au", "4i", 0.2533, 0, 0.2599], ["Te", "4i", 0.1099, 0, 0.4539], ["Te", "4i", 0.387, 0, 0.0571]], "relaxed_in": "r²SCAN", "starting_structure": "a calculated one from the Alexandria database"}, "values": {"filled_shells": {"Cu 3d": {"electrons_per_atom": 9.7, "centre_eV": -3.04, "lower_mark_eV": -4.4, "upper_mark_eV": -1.9}, "Au 5d": {"electrons_per_atom": 9.6, "centre_eV": -4.87, "lower_mark_eV": -5.9, "upper_mark_eV": -3.0}, "Te 5s": {"electrons_per_atom": 1.9, "centre_eV": -11.7, "lower_mark_eV": -12.9, "upper_mark_eV": -6.3}, "Te 5p": {"electrons_per_atom": 4.3, "centre_eV": -3.48, "lower_mark_eV": -6.3, "upper_mark_eV": -0.7}}, "states_at_the_fermi_level_per_eV_per_atom": 0.46, "mean_states_per_eV_per_atom_in_ranges_from_the_fermi_level": {"−1.5 to 0 eV": 0.52, "−0.3 to 0 eV": 0.46, "0 to 0.3 eV": 0.51, "0 to 1.5 eV": 0.46}, "shares_at_the_fermi_level_percent": {"Te 5p": 73, "Au 5d": 12, "Cu 3d": 5, "Te 5s": 3, "the rest": 8}, "states_at_the_fermi_level_per_eV_per_atom_of_its_element": {"Cu 3d": 0.15, "Au 5d": 0.19, "Te 5s": 0.021, "Te 5p": 0.59}}, "ground_state": {"method": "r²SCAN", "program": "our DFT code", "energy_above_hull_meV_per_atom": 114, "magnetic_order": "none"}, "notes_on_the_results": {"notes": ["Within 1.5 eV of the Fermi level the density of states, per eV and atom and averaged over about 0.1 eV, is highest (0.61) at −0.55 eV. Within 1.5 eV of the Fermi level it is lowest (0.19) at the upper end of that range."]}, "run_times": {"this_property": ["Our DFT code, r²SCAN single point with density of states (7 atoms, 10×10×10 k-mesh, 18×18×18 k-mesh for the density of states): 91 s on 16 vCPUs (AMD EPYC)."]}}